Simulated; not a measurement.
{"formula": "C6H6N2O2", "space_group": "P2_1/c", "property": "Bader charges", "method": {"name": "r²SCAN+rVV10, with Bader's analysis of the density", "program": "our DFT code", "known_error": "In our tests on over 100 crystals, our DFT code's and VASP's mean charges of an element differed by 0.01 e in the median, and by about 0.3 e at most, in perchlorates, where our DFT code's match a calculation with all the electrons."}, "notes": ["Sites are numbered by element in the order of the structure's list, and are given only where an element's atoms differ by 0.05 e or more.", "A Bader charge is not an oxidation state: in a salt it's usually smaller, and in an alloy it also counts how the atoms share the space.", "Our own script averages the atoms' charges, and gives any maximum of the density on a bond between two like atoms of a non-metal or metalloid to those atoms."], "caution": "The crystal's structure or ground state is in some doubt; see the notes after the results.", "structure": {"cell": {"a": 5.124, "b": 5.291, "c": 10.949, "beta": 106}, "sites": [["C", "4e", 0.0074, 0.0198, 0.1327], ["C", "4e", 0.1902, 0.1327, 0.9475], ["C", "4e", 0.1919, 0.1526, 0.0856], ["H", "4e", 0.0108, 0.0377, 0.2317], ["H", "4e", 0.3988, 0.1811, 0.7508], ["H", "4e", 0.4964, 0.0941, 0.6124], ["O", "4e", 0.3692, 0.2476, 0.4133], ["N", "4e", 0.38, 0.1976, 0.6555]], "relaxed_in": "r²SCAN+rVV10", "starting_structure": "a measured one from the Crystallography Open Database"}, "values": {"mean_charges_e": {"C": 0.49, "H": 0.36, "O": -1.23, "N": -1.32}, "charges_of_unlike_sites_e": {"C1": -0.01, "C2": 0.9, "C3": 0.57, "H1": 0.07, "H2": 0.51, "H3": 0.51}, "mean_basin_volumes_Å3": {"C": 9.2, "H": 3.7, "O": 16.1, "N": 16.2}}, "ground_state": {"method": "r²SCAN+rVV10", "program": "our DFT code", "energy_above_hull_meV_per_atom": 198, "magnetic_order": "none"}, "notes_on_the_results": {"notes": ["The remaining notes are on the crystal's structure and ground state.", "Another structure of this formula, a measured one (COD 2006588) in space group P2_1/c too, made of separate C₆H₆O₂N₂ molecules whose atoms are bonded differently, lies 41 meV per atom below the crystal.", "In our tests on crystals of molecules, so narrow a gap in r²SCAN+rVV10 was typically 25 to 40% narrower than HSE06's, which may itself be too narrow."]}, "run_times": {"this_property": ["Our DFT code, r²SCAN+rVV10 single point with Bader charges (32 atoms, 144 k-points): 19 s on 16 vCPUs (AMD EPYC)."]}}